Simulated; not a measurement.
{"formula": "CaZnSi2O6", "space_group": "C2/c", "property": "point defect", "of": {"defect": "interstitial H"}, "method": {"name": "r²SCAN supercell at one k-point, searched from several starting structures in PBEsol, corrected for its size, and set against HSE06's band edges", "program": "VASP 6.6.1, with our DFT code for the band edges and the permittivity, and pydefect 0.10.1 for the correction", "known_error": "Hydrogen's levels were 0.07 eV from measured ones on average in eight semiconductors, though in wide gaps it came out deep where a shallow state is also seen; formation energies were 0.5 eV off for Schottky and Frenkel pairs, nearly all in halides, and a like calculation of neutral oxygen vacancies was 0.8 eV off."}, "notes": ["Charges from +1 to −1 were calculated, in a supercell of 80 atoms whose images lie 9.8 Å apart. There, at one mean-value k-point, away from Γ, VASP relaxed twelve defect structures with PBEsol, and then, with r²SCAN, the best at each charge that the defect held. A relaxation stops, often at its first step in the second functional, once it is predicted to gain under 4 meV more in the first or 8 meV in the second, and that gain is counted. One that runs out of steps may have up to 50 meV left. The size correction (after Kumagai and Oba) uses a static permittivity of 8.1 to 10.8 by axis.", "Only its likeliest places were calculated, so a lower one may have been missed. Only the nearest neighbours are listed, so longer bonds may be left out. HSE06 often makes so wide a gap too narrow, by a few tenths of an eV or, in the widest, by over 2 eV, so levels may lie further from one edge or both than is given, and one just inside the true gap may be missed. The edges' error also passes into the formation energies of charged states, and of those with a shallow or localised carrier.", "The remaining notes are on the crystal's structure and ground state.", "The gap in r²SCAN is typically 20 to 30% too narrow, by our tests."], "values": {"host_band_gap_eV": 6.17, "stable_charges": [1, -1], "transition_levels": [{"charges": "+1/-1", "above_valence_band_eV": 4.41, "below_conduction_band_eV": 1.77}], "formation_energy_with_fermi_level_at_valence_band_top_eV": {"+1": -1.87, "-1": 6.95}, "formation_energy_with_fermi_level_in_mid_gap_eV": 1.22, "growth_for_these_energies": {"favours_the_defect": "most", "chemical_potentials_from_elements_at_0_K_eV": {"H": -0.71}, "in_equilibrium_with": ["H₂ gas at 1000 K and 1 bar"]}}, "structure": {"cell": {"a": 9.815, "b": 8.95, "c": 5.256, "beta": 105.93}, "sites": [["Ca", "4e", 0, 0.2009, 0.25], ["Zn", "4e", 0, 0.5943, 0.25], ["Si", "8f", 0.2136, 0.0927, 0.7699], ["O", "8f", 0.1164, 0.4111, 0.1439], ["O", "8f", 0.1396, 0.2492, 0.6775], ["O", "8f", 0.1499, 0.0186, 0.005]], "relaxed_in": "r²SCAN", "starting_structure": "a measured one from the Crystallography Open Database"}, "ground_state": {"method": "r²SCAN", "program": "our DFT code", "energy_above_hull_meV_per_atom": 10, "magnetic_order": "none"}, "notes_on_the_results": {"notes": ["Aligned by the mean electrostatic potential, HSE06's valence-band top lies 0.92 eV below r²SCAN's, and its conduction-band bottom 0.29 eV above r²SCAN's, whose gap is 4.97 eV with the supercell's settings. Unless it is said below, a deep level stays put while those edges move, so its depth changes by that edge's shift.", "The level (+1/−1) takes more than one electron at once (negative U), and there the charge 0 lies 0.26 eV higher with its electron self-trapped (and its self-interaction taken out).", "At a charge of +1, it has 1 O at 0.98 Å. At a charge of −1, it has 2 Si at 1.59 to 1.63 Å.", "The following capture's numbers are only for information, and aren't settled, since one of its two states is never stable. At a charge of 0 the defect can capture a hole from the valence-band top, which frees 4.67 eV. The atoms then move, by 2.4 amu^½ Å in mass-weighted distance, and give 3.32 eV to phonons, so the emission peaks at 1.35 eV. Of that relaxation, 0.44 eV is the correction for the cell's size, mostly for the ions' polarisation beyond it. The motion and its forces are only those within the cell. By the forces that set off that motion, the phonons' mean energy is 132 meV, and so the Huang–Rhys factor is 25. That makes the band 1.56 eV wide at half its height in the cold, and 1.57 eV at 300 K. The two states' parabolas cross 0.14 eV up, which is the classical barrier to capture without light. Any error in HSE06's gap passes into these energies. This capture is at the level (+1/0), 4.67 eV above the valence-band top and 1.50 eV below the conduction-band bottom. That isn't among the levels above, since the state at a charge of 0 misses being stable by 0.26 eV where it comes nearest. In that state the electron traps itself. 34% of its orbital is on one H, with 45% in all on three O nearby. The H's bond to O, of 0.98 Å, lengthens by 0.48 Å.", "With the Fermi level at the valence-band top, the formation energy is 2.80 eV at a charge of 0. By these runs that charge is never stable.", "H₂ is taken as no richer than at 1000 K and 1 bar, and all else is at 0 K. Steam and hydrogen's other gaseous compounds are counted only as solids at 0 K, so in a crystal that hydrogen reduces easily the true formation energy is higher. With the Fermi level less than 1.87 eV above the valence-band top its energy is below zero, so it would form until it had pushed the Fermi level back."]}, "run_times": {"this_property": ["Our DFT code, r²SCAN single point (20 atoms, 45 k-points): 12 s on 4 vCPUs (AMD EPYC).", "Our DFT code, HSE06 single point with band energies (20 atoms, 30 k-points, bands at 2 k-points): 49 s on 16 vCPUs (AMD EPYC).", "Our DFT code, r²SCAN single point with band energies (20 atoms, 90 k-points, bands at 4 k-points): 29 s on 4 vCPUs (AMD EPYC).", "Our DFT code, r²SCAN DFPT Γ-point phonons, permittivity and Born charges with their ground state (20 atoms, 45 k-points, further k-points of its own for the field's response): 28 s on 16 vCPUs (AMD EPYC).", "pydefect, finite-size charge corrections, 18 runs: 2 to 4 s each on 4 vCPUs (AMD EPYC), summing to 52 s.", "Its runs, timed or not, include those on the perfect crystal, and any on an element, but not those behind its hull of competing phases."]}}